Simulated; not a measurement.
{"formula": "Sr2Pb7O16", "space_group": "R-3", "property": "relaxed structure and formation energy", "method": {"name": "r²SCAN", "program": "dft", "known_error": "On oxides and halides in our tests, it missed measured formation enthalpies by 0.07 eV per atom and volumes by 1% on average. Its competing phases and elements may have used any of our builds. Put on one zero, their energies agreed within 0.13 meV per atom in nine of ten, but about one magnetic run in fifty ended in another state."}, "notes": ["A learned potential took the relaxation's first steps, and DFT finished it. No distortion of lower symmetry was looked for, except any that an order of spins or orbitals brings, so the crystal may be unstable against one.", "The values with spin–orbit coupling rest on a further run, with no atom moved. All the others leave it out. In our tests on four compounds of Pb, formation energies lay 0.12 eV per atom below measured enthalpies on average without the coupling, and 0.03 below with it.", "The hull is built from a list of measured and predicted phases of these elements, in the same method. Most of those were relaxed by a learned potential and then loosely by DFT, which in a few left the potential's cell as it was.", "Without spin–orbit coupling, which lowers free atoms of Tl, Pb, Bi and Po, the cohesive energy is too high.", "A label such as Pb1 counts that element's sites, in the structure's order.", "The formation energy is relative to fcc Sr (ferromagnetic in r²SCAN, unlike the real metal; the moments lower that metal by about 8 meV per Sr atom), fcc Pb and O₂ molecules.", "Our list of phases has no other structure of this formula, so none was compared."], "caution": "Some of these results are doubtful; see the notes after them.", "values": {"formation_energy_eV_per_atom": -1.362, "energy_above_hull_meV_per_atom": 0, "cohesive_energy_eV_per_atom": 4.11, "band_gap_eV": 0.16, "gap_is_direct": false, "least_direct_gap_eV": 0.23, "density_g_per_cm3": 8.86, "volume_Å3_per_atom": 14.11, "magnetic_order": "none", "formation_energy_with_spin_orbit_eV_per_atom": -1.289, "band_gap_with_spin_orbit_eV": 0.18, "least_direct_gap_with_spin_orbit_eV": 0.26, "dimensions_of_bonding": 3, "is_polar": false, "nearest_neighbours_Å": {"Pb–O": 2.13, "Sr–O": 2.61}, "neighbours": {"Sr": "8 O at 2.61 to 2.65 Å [distorted SrO₈ cube]", "Pb1": "6 O at 2.20 Å [PbO₆ octahedron, angles 81 to 99°]", "Pb2": "7 O at 2.13 to 2.56 Å", "O1": "3 Pb at 2.20 Å and 1 Sr at 2.65 Å", "O2": "3 Pb at 2.24 Å and 1 Sr at 2.61 Å", "O3": "2 Pb at 2.13 and 2.20 Å (132° apart) and 2 Sr at 2.62 and 2.64 Å", "O4": "4 Pb at 2.18 to 2.56 Å"}, "shortest_distances_of_other_pairs_Å": {"Pb–Pb": 3.54, "Sr–Pb": 3.8, "Sr–Sr": 3.87}, "lowest_mixture_of_other_formulas": [{"formula": "Sr2Pb3O8", "space_group": "C2/m", "share_of_atoms": 0.52, "formation_energy_eV_per_atom": -1.716, "structure_is_from": "Alexandria"}, {"formula": "PbO2", "space_group": "P4_2/mnm", "share_of_atoms": 0.48, "formation_energy_eV_per_atom": -0.964, "structure_is_from": "the Materials Project"}], "energy_above_that_mixture_meV_per_atom": -7}, "structure": {"cell": {"a": 6.701, "c": 27.213}, "sites": [["Sr", "6c", 0, 0, 0.3343], ["Pb", "3a", 0, 0, 0], ["Pb", "18f", 0.0039, 0.3595, 0.8847], ["O", "6c", 0, 0, 0.2368], ["O", "6c", 0, 0, 0.4301], ["O", "18f", 0.0056, 0.2895, 0.961], ["O", "18f", 0.0154, 0.2791, 0.1378]], "relaxed_in": "r²SCAN", "before_relaxation": {"source": "a guess, made by putting other elements into another crystal's structure, and relaxing or resizing it with learned potentials", "space_group": "R-3", "cell": {"a": 6.705, "c": 27.24}, "sites": [["Sr", "6c", 0, 0, 0.3345], ["Pb", "3a", 0, 0, 0], ["Pb", "18f", 0.004, 0.3591, 0.8847], ["O", "6c", 0, 0, 0.237], ["O", "6c", 0, 0, 0.4302], ["O", "18f", 0.0052, 0.2897, 0.961], ["O", "18f", 0.0151, 0.2797, 0.1378]]}}, "notes_on_the_results": {"notes": ["With a gap as narrow as this crystal's, r²SCAN can put the wrong valley lowest, as it does in Ge.", "Through its 8 O, Sr shares edges with 3 Sr and 9 Pb. Through its 6 O, Pb1 shares edges with 6 Sr, and corners with 6 Pb (Pb–O–Pb 132°). Through its 7 O, Pb2 shares edges with 2 Sr and 7 Pb, and corners with 3 Pb.", "The relaxed crystal is itself among the listed phases, one built by analogy with a form of Sr₂Zr₇O₁₆.", "No moments survive from a start with parallel spins.", "The band gap is indirect, from a point near k = (0.12, 0.3, 0.84) to Γ. The least direct gap lies at Γ. Here k is in the reciprocal axes of the conventional cell.", "Spin–orbit coupling changes the gap by at most a third, and on average narrows the direct gaps by under a third of the least one, so the bands are taken not to be inverted by it.", "In r²SCAN, a gap as narrow as this crystal's is often half the real one, or less."]}, "run_times": {"relaxation_and_ground_state": ["The learned potential PET-MAD, first guess at the structure, which DFT may not use (25 atoms): 17 s on 4 vCPUs (AMD EPYC).", "r²SCAN single point, 3 runs (25 atoms): from 13 s (49 k-points, light settings) to 43 s (32 k-points, spin-polarised) on 4 vCPUs (Intel Xeon), summing to 89 s.", "r²SCAN single point, 2 runs (25 atoms): 10 s (49 k-points, spin-polarised, light settings) and 15 s (196 k-points) on 16 vCPUs (Intel Xeon).", "r²SCAN relaxation (25 atoms, 81 k-points, 5 steps): 14 s on 16 vCPUs (Intel Xeon).", "r²SCAN single point with band energies, 3 runs (25 atoms, 81 k-points): from 12 s (bands at 15 k-points) to 19 s (bands at 36 k-points) on 16 vCPUs (Intel Xeon), summing to 50 s.", "r²SCAN+SOC single point with band energies, 2 runs (25 atoms, 49 k-points): 22 s (bands at 9 k-points) and 45 s (with a search for the band edges over many further k-points) on 16 vCPUs (Intel Xeon).", "Together these used 49 vCPU-minutes."]}}